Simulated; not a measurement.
{"formula": "Ba3AgNb2O9", "space_group": "C2/m", "property": "infrared spectrum", "method": {"name": "r²SCAN, from the harmonic vibrations at Γ and the Born charges, with those charges from Berry phases, and with the electronic permittivity in HSE06", "program": "dft", "known_error": "In our tests of r²SCAN on 200 measured infrared and Raman lines of 41 crystals, half of the frequencies were within 1.6% and nine in ten within 7%, soft ones worst, but no intensity was compared with a measurement; none of those tests was on a magnet."}, "notes": ["In our tests HSE06's electronic permittivity was 5% below the measured one in MnO, and 7 to 25% below PBEsol+U's in four oxides.", "By symmetry, the optical modes are 9Ag + 6Bg, seen in Raman spectra alone; and 11Au + 16Bu, seen in infrared spectra alone.", "Only a few kinds of bond are examined in naming a mode's motion, so it may also stretch others.", "The magnetic order has less symmetry than the atoms, and the modes are averaged over its domains, so any splitting that it causes is left out.", "The lines are at their harmonic, transverse frequencies. Stability away from Γ wasn't calculated. Intensities are areas, averaged over directions and for a mole of the formula as it's written. A relative one has the largest as 100, and is null where symmetry forbids the line. Brackets give the direction of the field that is absorbed. Only the main shares of the kinetic energy are given.", "The remaining notes are on the crystal's structure and ground state.", "r²SCAN can choose the wrong magnetic order, or give one to a crystal that really has none."], "caution": "Some of these results are doubtful; see the notes after them.", "values": {"infrared_active_lines": 27, "strongest_line_cm-1": 523, "its_intensity_km_per_mol": 3311, "total_intensity_km_per_mol": 22403, "highest_polar_longitudinal_frequency_cm-1": 812, "lines": [{"frequency_cm-1": 52, "symmetry": "Au (∥ b)", "relative_intensity": 11, "raman_active": false, "kinetic_energy": "O 96%"}, {"frequency_cm-1": 68, "symmetry": "Bu (⊥ b)", "relative_intensity": 14, "raman_active": false, "kinetic_energy": "Ba 60%, O 33%"}, {"frequency_cm-1": 74, "symmetry": "Ag", "relative_intensity": null, "raman_active": true, "kinetic_energy": "Ba 93%"}, {"frequency_cm-1": 85, "symmetry": "Bg", "relative_intensity": null, "raman_active": true, "kinetic_energy": "Ba 86%"}, {"frequency_cm-1": 90, "symmetry": "Bu (⊥ b)", "relative_intensity": 5, "raman_active": false, "kinetic_energy": "Ba 79%"}, {"frequency_cm-1": 95, "symmetry": "Au (∥ b)", "relative_intensity": 6, "raman_active": false, "kinetic_energy": "Ba 79%"}, {"frequency_cm-1": 96, "symmetry": "Ag", "relative_intensity": null, "raman_active": true, "kinetic_energy": "Ba 96%"}, {"frequency_cm-1": 102, "symmetry": "Bu (⊥ b)", "relative_intensity": 12, "raman_active": false, "kinetic_energy": "O 57%, Ba 42%"}, {"frequency_cm-1": 108, "symmetry": "Bg", "relative_intensity": null, "raman_active": true, "kinetic_energy": "O 98%"}, {"frequency_cm-1": 109, "symmetry": "Au (∥ b)", "relative_intensity": 4, "raman_active": false, "kinetic_energy": "O 98%"}, {"frequency_cm-1": 109, "symmetry": "Bu (⊥ b)", "relative_intensity": 36, "raman_active": false, "kinetic_energy": "Ba 45%, O 45%"}, {"frequency_cm-1": 114, "symmetry": "Bu (⊥ b)", "relative_intensity": 11, "raman_active": false, "kinetic_energy": "Ba 54%, O 18%, Nb 16%"}, {"frequency_cm-1": 117, "symmetry": "Au (∥ b)", "relative_intensity": 23, "raman_active": false, "kinetic_energy": "Ba 66%, O 20%"}, {"frequency_cm-1": 128, "symmetry": "Bu (⊥ b)", "relative_intensity": 22, "raman_active": false, "kinetic_energy": "Ag 69%, O 21%"}, {"frequency_cm-1": 129, "symmetry": "Bg", "relative_intensity": null, "raman_active": true, "kinetic_energy": "O 78%"}, {"frequency_cm-1": 129, "symmetry": "Ag", "relative_intensity": null, "raman_active": true, "kinetic_energy": "O 78%, Nb 18%"}, {"frequency_cm-1": 164, "symmetry": "Au (∥ b)", "relative_intensity": 78, "raman_active": false, "kinetic_energy": "O 66%, Ag 18%"}, {"frequency_cm-1": 170, "symmetry": "Bu (⊥ b)", "relative_intensity": 33, "raman_active": false, "kinetic_energy": "O 46%, Nb 26%, Ag 22%"}, {"frequency_cm-1": 218, "symmetry": "Au (∥ b)", "relative_intensity": 0, "raman_active": false, "kinetic_energy": "O 54%, Ag 30%, Nb 15%"}, {"frequency_cm-1": 222, "symmetry": "Bu (⊥ b)", "relative_intensity": 13, "raman_active": false, "kinetic_energy": "Ag 56%, Nb 26%, O 16%"}, {"frequency_cm-1": 231, "symmetry": "Au (∥ b)", "relative_intensity": 27, "raman_active": false, "kinetic_energy": "O 47%, Nb 32%, Ag 18%"}, {"frequency_cm-1": 235, "symmetry": "Au (∥ b)", "relative_intensity": 5, "raman_active": false, "kinetic_energy": "O 97%"}, {"frequency_cm-1": 240, "symmetry": "Bu (⊥ b)", "relative_intensity": 24, "raman_active": false, "kinetic_energy": "O 84%"}, {"frequency_cm-1": 250, "symmetry": "Ag", "relative_intensity": null, "raman_active": true, "kinetic_energy": "Nb 67%, O 30%"}, {"frequency_cm-1": 268, "symmetry": "Bg", "relative_intensity": null, "raman_active": true, "kinetic_energy": "Nb 52%, O 48%"}, {"frequency_cm-1": 276, "symmetry": "Ag", "relative_intensity": null, "raman_active": true, "kinetic_energy": "Nb 55%, O 44%"}, {"frequency_cm-1": 287, "symmetry": "Bu (⊥ b)", "relative_intensity": 84, "raman_active": false, "kinetic_energy": "O 48%, Nb 46%"}, {"frequency_cm-1": 338, "symmetry": "Bg", "relative_intensity": null, "raman_active": true, "kinetic_energy": "O 73%, Nb 26%"}, {"frequency_cm-1": 340, "symmetry": "Ag", "relative_intensity": null, "raman_active": true, "kinetic_energy": "O 81%, Nb 18%"}, {"frequency_cm-1": 384, "symmetry": "Au (∥ b)", "relative_intensity": 0, "raman_active": false, "kinetic_energy": "O 99%"}, {"frequency_cm-1": 389, "symmetry": "Bu (⊥ b)", "relative_intensity": 0, "raman_active": false, "kinetic_energy": "O 99%"}, {"frequency_cm-1": 401, "symmetry": "Ag", "relative_intensity": null, "raman_active": true, "kinetic_energy": "O 81%, Nb 18%"}, {"frequency_cm-1": 402, "symmetry": "Bu (⊥ b)", "relative_intensity": 0, "raman_active": false, "kinetic_energy": "O 98%"}, {"frequency_cm-1": 463, "symmetry": "Bu (⊥ b)", "relative_intensity": 17, "raman_active": false, "kinetic_energy": "O 99%", "motion": "stretches Nb–O"}, {"frequency_cm-1": 493, "symmetry": "Au (∥ b)", "relative_intensity": 33, "raman_active": false, "kinetic_energy": "O 99%", "motion": "stretches Nb–O"}, {"frequency_cm-1": 523, "symmetry": "Bu (⊥ b)", "relative_intensity": 100, "raman_active": false, "kinetic_energy": "O 98%", "motion": "stretches Nb–O"}, {"frequency_cm-1": 533, "symmetry": "Bg", "relative_intensity": null, "raman_active": true, "kinetic_energy": "O 93%", "motion": "stretches Nb–O"}, {"frequency_cm-1": 600, "symmetry": "Au (∥ b)", "relative_intensity": 65, "raman_active": false, "kinetic_energy": "O 96%", "motion": "stretches Nb–O"}, {"frequency_cm-1": 610, "symmetry": "Ag", "relative_intensity": null, "raman_active": true, "kinetic_energy": "O 90%", "motion": "stretches Nb–O"}, {"frequency_cm-1": 621, "symmetry": "Bu (⊥ b)", "relative_intensity": 50, "raman_active": false, "kinetic_energy": "O 91%", "motion": "stretches Nb–O"}, {"frequency_cm-1": 791, "symmetry": "Ag", "relative_intensity": null, "raman_active": true, "kinetic_energy": "O 94%", "motion": "stretches Nb–O"}, {"frequency_cm-1": 803, "symmetry": "Bu (⊥ b)", "relative_intensity": 3, "raman_active": false, "kinetic_energy": "O 99%", "motion": "stretches Nb–O"}]}, "structure": {"cell": {"a": 10.348, "b": 5.785, "c": 7.293, "beta": 93.5}, "sites": [["Ag", "2a", 0, 0, 0], ["Ba", "2c", 0, 0, 0.5], ["Ba", "4i", 0.3318, 0, 0.1657], ["Nb", "4i", 0.3383, 0, 0.6694], ["O", "2d", 0, 0.5, 0.5], ["O", "4f", 0.25, 0.25, 0.5], ["O", "4i", 0.1952, 0, 0.8164], ["O", "8j", 0.0743, 0.2591, 0.1888]], "relaxed_in": "r²SCAN", "starting_structure": "a calculated one from the Alexandria database"}, "ground_state": {"method": "r²SCAN", "program": "dft", "energy_above_hull_meV_per_atom": 24, "magnetic_order": "antiferromagnetic"}, "notes_on_the_results": {"notes": ["Those differ slightly, which adds to the error of any difference between the runs, and can by itself fail a check.", "The second strongest line, at 287 cm⁻¹, is 84% as strong as the strongest, so a small error could make them change places.", "The Born charges, as means over directions and each element's atoms, are 2.50 for Ag, 2.78 for Ba, 7.64 for Nb and −2.90 for O. A line's dipole needn't follow from the mean Born charges, since their principal values run from 1.79 to 2.88 for Ag and from −6.24 to −1.62 for O.", "The remaining notes are on the crystal's structure and ground state.", "The crystal's relaxation began in space group P-3m1 with 15 atoms in the primitive cell, and didn't keep that symmetry.", "Without a U, the gap in r²SCAN of a compound with moments on an open d shell can be several times too narrow."]}, "run_times": {"this_property": ["r²SCAN finite-difference Γ-point phonons with their ground state (30 atoms, 60 k-points, spin-polarised): 67 min on 16 vCPUs (Intel Xeon).", "r²SCAN single point with Berry-phase polarisation, 46 runs (30 atoms, 112 k-points, spin-polarised): 49 s to 5.1 min each on 16 vCPUs, summing to 1.8 h.", "HSE06 single point (30 atoms, 24 k-points, spin-polarised): 2.7 min on 16 vCPUs (Intel Xeon).", "HSE06 DFPT permittivity and Born charges with their ground state (30 atoms, 24 k-points, further k-points of its own for the field's response, spin-polarised): 50 min on 32 vCPUs (Intel Xeon).", "r²SCAN finite-difference Γ-point phonons with their ground state (30 atoms, 252 k-points, spin-polarised): 9.7 h on 16 vCPUs (Intel Xeon).", "Together these used 229 vCPU-hours."]}}